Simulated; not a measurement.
{"formula": "RaUS3", "space_group": "Pnma", "property": "magnetic ground state among collinear orders", "method": {"name": "r²SCAN+rVV10", "program": "dft", "known_error": "On compounds of Ce, Yb and the actinides in our tests, it told rightly whether a magnet has a net moment or is an antiferromagnet in 29 of 41, and gave moments to 30 of 43 that have no magnetic order."}, "notes": ["The moments are spins alone, and a site's is that within a sphere whose radius is about 0.4 of its atom's shortest bond.", "A label such as S1 counts that element's sites, in the structure's order.", "The values with spin–orbit coupling rest on a further run, with no atom moved and the spins started along c. All the others leave it out. A small change in an actinide's spin doesn't show that the coupling matters little.", "Nearly all the compounds of Ra from which the hull is built are copies of like elements' compounds, so a missing competing phase is likelier than usual.", "A partly filled 5f shell has several states in r²SCAN, and a calculation can end in one that is up to 0.1 eV per atom above the lowest, with another gap and another ranking of the magnetic orders.", "The moments on uranium are the spins alone, without the orbital moment, which opposes the spin and is usually as large or larger. The real moments on uranium, and their order, may be quite different, or they may vanish.", "r²SCAN puts the filled 5f levels of uranium too high and the empty ones too low, so the real gap may be much wider than r²SCAN's.", "With spin–orbit coupling a gap in r²SCAN+rVV10 is usually too narrow, so it needn't be nearer the real one than the gap without."], "values": {"magnetic_order": "ferromagnetic", "kind_of_order_is_decided_in_this_method": null, "net_moment_μB_per_formula_unit": 2.0, "magnetisation_T": 0.16, "site_moments_μB": {"U": 1.87, "S1": -0.05, "S2": -0.04}, "with_spin_orbit": {"sizes_of_spin_moments_μB": {"U": 1.74}, "net_spin_moment_μB_per_formula_unit": 1.88}, "without_it_on_the_same_k_points": {"sizes_of_spin_moments_μB": {"U": 1.87}, "net_spin_moment_μB_per_formula_unit": 2.0}, "list_of_orders": null}, "structure": {"cell": {"a": 7.517, "b": 10.49, "c": 7.338}, "sites": [["Ra", "4c", 0.0482, 0.25, 0.4885], ["U", "4a", 0, 0, 0], ["S", "4c", 0.4881, 0.25, 0.5723], ["S", "8d", 0.2059, 0.5374, 0.7106]], "relaxed_in": "r²SCAN+rVV10", "starting_structure": "a guess, made by putting other elements into another crystal's structure, with its cell estimated from like compounds, by learned potentials and a fit to DFT's volumes"}, "ground_state": {"method": "r²SCAN+rVV10", "program": "dft", "energy_above_hull_meV_per_atom": 0}, "notes_on_the_results": {"notes": ["The pairs that S bridges at over 140° are U–S–U at 5.25 Å (155 to 157°).", "This is the lowest state found from 18 collinear starts. With the two compared states relaxed and with the full k-points, the best other state (spins opposed in 1/3 of the pairs at 5.25 Å and none at 7.47 Å) lies 1.2 meV per U higher.", "The runs that ranked the magnetic orders may have filled the f orbitals differently, so the energies of the first, rougher runs aren't listed. Another order may be as low or lower, so the one that is given isn't established.", "A run with spin–orbit coupling can settle in several states, so it was started both afresh and from the saved density of a run without the coupling. The two ended 1 meV per uranium atom apart, which is too close to rank. The values with the coupling are those of the start from the density, and the fresh start had a gap of 0.15 eV. These starts can't rule out a still lower state. Each run that read the density was on the DFT code, and its time includes a repeat of the run that saved it."]}}